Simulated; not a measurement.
{"series": "Scattering at NiAl(110), with adsorbed oxygen", "what_changes": "its amount", "about": "These values are gathered from the members' own records, and the series may have further members that aren't given here. A pair of members is compared in the methods that have both. The methods disagree on it if two put it in opposite orders, each by more than any stated margin, and it's otherwise too close to tell if one is within that margin. Signs are counted likewise. A percentage is null where the mean size is within the margin. Agreement between methods doesn't show that they're right.", "quantities": [{"quantity": "drift_lost", "methods_and_checks": ["Plane-wave PAW DFT in the DFT code gave the probabilities with which the face reflects each Bloch state at the Fermi level of a half-infinite crystal into each other one. Boltzmann's equation then gave what that costs a current along the face, with the crystal's own band velocities and one mean free path for all states. Nothing is fitted. Structures were relaxed in r²SCAN (with rVV10 under a sheet), in cells about 1 nm wide, but for steps and ordered layers. A learned potential first relaxed any defects and roughness, and annealed or melted any cover that was laid at random, which may have ordered. All methods share those structures. Faces and their endings were chosen by their geometry, and not by their energies. drift_lost is 0 for a face that keeps every electron's velocity along it, and 1 for a diffuse one, and it passes 1 where electrons are turned back. One minus it is the specularity that gives a thick film the same resistivity under Fuchs' boundary condition on this crystal's own Fermi surface. That isn't the one that the free-electron formula would fit, nor the share that keeps its wavevector. The added resistivity times the thickness is for one such face on a film that is much thicker than the mean free path, and doesn't depend on that path. Both are means over the current's directions in the face, unless one is named. A point defect's cross-section is the rise in drift_lost over the flat bare face's, times the area for each defect. The atoms are frozen. Left out are roughness on scales beyond the cell, any conduction by surface states or by a covering layer itself, collisions while an electron lingers at the face, and a thin film's own quantised bands. This method missed its lab check. The main method differed from 14 measured rises in resistivity of thin single-crystal films, of 6 elemental metals, by a factor of 1.8 on average (all too low), with a guessed roughness or cover and the other face diffuse. In the one magnet it was over fourfold too low. It differed from 12 measured effects of covering or roughening a face by a factor of 2.0 on average, and on differences between one metal's covers did hardly better than predicting none. Nearly all of those measurements are from one laboratory. No compound has a firm check. Earlier calculations of scattering at faces missed too. For adsorbates in eight small cells, a cutoff of 570 eV, a thicker slab and a denser self-consistent mesh each moved drift_lost by at most 1.5%, four times the summed k-points by at most 3% (but one bare face's by 7%), and a deeper and finer relaxation by at most 6%. Cells 1.5 times as wide moved it by at most 3% for four rough faces and by +13% for an oxidised one, and raised four lone adsorbates' cross-sections by 0 to 23%. A smearing of 0.2 eV can itself change a face's reflections. Quantum wave packets, in tight-binding models fitted to DFT, were run on wide unrelaxed films 4 to 10 nm thick, with a lifetime of 15 fs. Their rise over the bulk's resistivity was the following multiple of this model's for the same finite film: 1.07 to 1.4 for rough Cu(111) and Cu(100), 1.4 to 1.6 for rough Rh(111), 1.6 to 2.4 for rough Mo(100), 0.8 to 0.9 for flat Cu(111), 1.2 to 1.3 for flat Rh(111), and 1.6 to 1.9 for flat Mo(100). On flat Cu(100) they gave a rise of 2 to 4%, where this model gives under 0.5%."], "members": [{"member": "flat and bare", "r²SCAN": 0.204, "PBEsol": 0.192, "LAK": 0.226}, {"member": "one adsorbed O in the cell", "note": "It has one in each 93 Å².", "r²SCAN": 0.504, "PBEsol": 0.495, "LAK": 0.517}, {"member": "about 4 O atoms on each nm², laid at random and annealed", "note": "Its two samples' drift_lost differs by 0.08.", "r²SCAN": 0.837, "PBEsol": 0.822, "LAK": 0.84}, {"member": "about 8 O atoms on each nm², laid at random and annealed", "r²SCAN": 0.909, "PBEsol": 0.879, "LAK": 0.923}, {"member": "about 16 O atoms on each nm², laid at random and annealed"}]}]}